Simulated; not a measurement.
{"material": "amorphous Sc₀.₆Hf₀.₄O₁.₇ on GaN", "family": "amorphous insulators on GaN and silicon carbide", "design": {"channel": "GaN", "host": "Sc", "guest": "Hf", "share": 0.4, "nitrogen": 0}, "what": "one periodic stack of amorphous Sc₀.₆Hf₀.₄O₁.₇ and GaN(0001), with two interfaces", "formula": "Ga120Hf16Sc24H18N120O77", "method": "Quenched from the melt with the learned potential PET-MAD, and partly relaxed in r²SCAN with the channel's inner planes held. The barriers use this stack's line-up, HSE06 edges for the channel, and dielectric-dependent PBE0 edges for the vibrating glass. The channel is two mirrored halves, whose backs are capped with hydrogen and face each other across a gap.", "check_against_measurements": {"summary": "Barriers for holes were compared with 18 photoemission values from three groups, mostly of simple oxides on GaN. A change of insulator within one group's values was 0.63 eV off, against 1.03 eV for predicting no change, but among the metal oxides alone it was hardly better than predicting no change. Barriers for electrons failed the same check (1.6 eV off, no better than no change), and oxynitrides, the interface's own dipole and the other properties are unchecked.", "properties": {"barrier for holes": {"bar": "missed, with an error in a change of 0.63 eV, where 0.5 was allowed and predicting no change gives 1.03", "least_change_taken_as_resolved": "0.65 eV"}}, "failed": {"barrier for electrons": "an error in a change of 1.63 eV, against a bar of 0.50 and 1.60 for predicting no change"}}, "caveats": ["The hybrid's gaps of these glasses can miss those of real films by about 2 eV either way. Silica's is 9.9 eV against a measured 8.9 (Afanas'ev and Stesmans, 2000), and MgO's barriers on GaN are 2.3 eV for holes and 0.1 for electrons, against a measured 1.2 and 2.8 (Supardan and colleagues, 2019)."], "caution": "Some of these results are doubtful; see the notes after them.", "quench_ps": 13.8, "barriers_ev": {"electrons": 1.631, "holes": 1.318}, "r2scan_gap_at_one_k_point_ev": 2.431, "largest_force_left_ev_angstrom": 0.066, "structure_from_learned_potential": {"lattice_angstrom": [[9.567, 5.524, 0.0], [-9.567, 5.524, 0.0], [0.0, 0.0, 44.521]], "sites_fractional": [["Ga", 0.0001, 0.5049, 0.6307], ["Ga", 0.164, 0.8368, 0.6311], ["Ga", 0.9972, 0.0002, 0.6277], ["Ga", 0.1628, 0.3334, 0.6314], ["Ga", 0.3286, 0.6682, 0.6305], ["Ga", 0.3285, 0.1654, 0.6303], ["Ga", 0.4918, 0.4967, 0.6311], ["Ga", 0.6648, 0.833, 0.6298], ["Ga", 0.4982, 0.001, 0.6297], ["Ga", 0.663, 0.3301, 0.6279], ["Ga", 0.8296, 0.6665, 0.6296], ["Ga", 0.8308, 0.168, 0.6302], ["N", 0.1653, 0.6707, 0.616], ["N", 0.3315, 0.0007, 0.6159], ["N", 0.1644, 0.1692, 0.6153], ["N", 0.3294, 0.5017, 0.6162], ["N", 0.4975, 0.8322, 0.6162], ["N", 0.496, 0.3329, 0.6162], ["N", 0.6607, 0.6639, 0.6162], ["N", 0.829, 0.0, 0.6152], ["N", 0.6645, 0.1651, 0.6146], ["N", 0.8308, 0.5, 0.6155], ["N", 0.996, 0.8313, 0.6153], ["N", 0.9974, 0.3361, 0.6166], ["Ga", 0.1666, 0.6673, 0.5721], ["Ga", 0.3331, 0.0, 0.5721], ["Ga", 0.1669, 0.1678, 0.5718], ["Ga", 0.3328, 0.5003, 0.5723], ["Ga", 0.4995, 0.8329, 0.5721], ["Ga", 0.4992, 0.3334, 0.572], ["Ga", 0.6657, 0.666, 0.5721], ["Ga", 0.8324, 0.0001, 0.5716], ["Ga", 0.6666, 0.1661, 0.5714], ["Ga", 0.8336, 0.5002, 0.5718], ["Ga", 0.9998, 0.8327, 0.5717], ["Ga", 0.9999, 0.3338, 0.5725], ["N", 0.0, 0.5, 0.5575], ["N", 0.1667, 0.8333, 0.5575], ["N", 0.0, 0.0, 0.5575], ["N", 0.1667, 0.3333, 0.5575], ["N", 0.3333, 0.6667, 0.5575], ["N", 0.3333, 0.1667, 0.5575], ["N", 0.5, 0.5, 0.5575], ["N", 0.6667, 0.8333, 0.5575], ["N", 0.5, 0.0, 0.5575], ["N", 0.6667, 0.3333, 0.5575], ["N", 0.8333, 0.6667, 0.5575], ["N", 0.8333, 0.1667, 0.5575], ["Ga", 0.0, 0.5, 0.5135], ["Ga", 0.1667, 0.8333, 0.5135], ["Ga", 0.0, 0.0, 0.5135], ["Ga", 0.1667, 0.3333, 0.5135], ["Ga", 0.3333, 0.6667, 0.5135], ["Ga", 0.3333, 0.1667, 0.5135], ["Ga", 0.5, 0.5, 0.5135], ["Ga", 0.6667, 0.8333, 0.5135], ["Ga", 0.5, 0.0, 0.5135], ["Ga", 0.6667, 0.3333, 0.5135], ["Ga", 0.8333, 0.6667, 0.5135], ["Ga", 0.8333, 0.1667, 0.5135], ["N", 0.1667, 0.6667, 0.4992], ["N", 0.3333, 1.0, 0.4992], ["N", 0.1667, 0.1667, 0.4992], ["N", 0.3333, 0.5, 0.4992], ["N", 0.5, 0.8333, 0.4992], ["N", 0.5, 0.3333, 0.4992], ["N", 0.6667, 0.6667, 0.4992], ["N", 0.8333, 1.0, 0.4992], ["N", 0.6667, 0.1667, 0.4992], ["N", 0.8333, 0.5, 0.4992], ["N", 0.0, 0.8333, 0.4992], ["N", 1.0, 0.3333, 0.4992], ["Ga", 0.1667, 0.6667, 0.4552], ["Ga", 0.3333, 1.0, 0.4552], ["Ga", 0.1667, 0.1667, 0.4552], ["Ga", 0.3333, 0.5, 0.4552], ["Ga", 0.5, 0.8333, 0.4552], ["Ga", 0.5, 0.3333, 0.4552], ["Ga", 0.6667, 0.6667, 0.4552], ["Ga", 0.8333, 1.0, 0.4552], ["Ga", 0.6667, 0.1667, 0.4552], ["Ga", 0.8333, 0.5, 0.4552], ["Ga", 0.0, 0.8333, 0.4552], ["Ga", 1.0, 0.3333, 0.4552], ["N", 0.0, 0.5, 0.4408], ["N", 0.1667, 0.8333, 0.4408], ["N", 0.0, 0.0, 0.4408], ["N", 0.1667, 0.3333, 0.4408], ["N", 0.3333, 0.6667, 0.4408], ["N", 0.3333, 0.1667, 0.4408], ["N", 0.5, 0.5, 0.4408], ["N", 0.6667, 0.8333, 0.4408], ["N", 0.5, 0.0, 0.4408], ["N", 0.6667, 0.3333, 0.4408], ["N", 0.8333, 0.6667, 0.4408], ["N", 0.8333, 0.1667, 0.4408], ["Ga", 0.0, 0.5, 0.3969], ["Ga", 0.1667, 0.8333, 0.3969], ["Ga", 0.0, 0.0, 0.3969], ["Ga", 0.1667, 0.3333, 0.3969], ["Ga", 0.3333, 0.6667, 0.3969], ["Ga", 0.3333, 0.1667, 0.3969], ["Ga", 0.5, 0.5, 0.3969], ["Ga", 0.6667, 0.8333, 0.3969], ["Ga", 0.5, 0.0, 0.3969], ["Ga", 0.6667, 0.3333, 0.3969], ["Ga", 0.8333, 0.6667, 0.3969], ["Ga", 0.8333, 0.1667, 0.3969], ["N", 0.1667, 0.6667, 0.3825], ["N", 0.3333, 1.0, 0.3825], ["N", 0.1667, 0.1667, 0.3825], ["N", 0.3333, 0.5, 0.3825], ["N", 0.5, 0.8333, 0.3825], ["N", 0.5, 0.3333, 0.3825], ["N", 0.6667, 0.6667, 0.3825], ["N", 0.8333, 1.0, 0.3825], ["N", 0.6667, 0.1667, 0.3825], ["N", 0.8333, 0.5, 0.3825], ["N", 0.0, 0.8333, 0.3825], ["N", 1.0, 0.3333, 0.3825], ["H", 0.3333, 1.0, 0.3596], ["H", 0.1667, 0.1667, 0.3596], ["H", 0.3333, 0.5, 0.3596], ["H", 0.5, 0.8333, 0.3596], ["H", 0.6667, 0.6667, 0.3596], ["H", 0.6667, 0.1667, 0.3596], ["H", 0.8333, 0.5, 0.3596], ["H", 0.0, 0.8333, 0.3596], ["H", 1.0, 0.3333, 0.3596], ["Ga", 0.0085, 0.5067, 0.002], ["Ga", 0.1741, 0.8392, 0.002], ["Ga", 0.0085, 0.0063, 0.9968], ["Ga", 0.1716, 0.3349, 0.0007], ["Ga", 0.3388, 0.6712, 0.001], ["Ga", 0.3406, 0.1672, 0.9989], ["Ga", 0.5051, 0.5005, 0.9991], ["Ga", 0.6729, 0.8368, 0.9992], ["Ga", 0.508, 0.0041, 0.0022], ["Ga", 0.6741, 0.3371, 0.9984], ["Ga", 0.8414, 0.6717, 0.9989], ["Ga", 0.8388, 0.1713, 0.0018], ["N", 0.1732, 0.6718, 0.0157], ["N", 0.3413, 0.0042, 0.0155], ["N", 0.173, 0.1677, 0.0133], ["N", 0.3391, 0.5014, 0.0146], ["N", 0.5082, 0.8364, 0.0148], ["N", 0.5067, 0.3356, 0.0135], ["N", 0.6715, 0.6689, 0.0127], ["N", 0.8407, 0.0035, 0.0135], ["N", 0.6729, 0.1729, 0.0152], ["N", 0.8378, 0.5044, 0.0141], ["N", 0.0051, 0.84, 0.014], ["N", 0.0062, 0.3373, 0.0148], ["Ga", 0.1677, 0.6674, 0.059], ["Ga", 0.3344, 0.001, 0.0588], ["Ga", 0.1672, 0.1659, 0.0576], ["Ga", 0.3344, 0.5, 0.0582], ["Ga", 0.5013, 0.8335, 0.0585], ["Ga", 0.5009, 0.3335, 0.0576], ["Ga", 0.6672, 0.6668, 0.0576], ["Ga", 0.8348, 0.0001, 0.0578], ["Ga", 0.6674, 0.1682, 0.0587], ["Ga", 0.8332, 0.5005, 0.058], ["Ga", 0.0003, 0.8346, 0.0579], ["Ga", 0.0011, 0.3339, 0.0587], ["N", 0.0, 0.5, 0.0727], ["N", 0.1667, 0.8333, 0.0727], ["N", 0.0, 0.0, 0.0727], ["N", 0.1667, 0.3333, 0.0727], ["N", 0.3333, 0.6667, 0.0727], ["N", 0.3333, 0.1667, 0.0727], ["N", 0.5, 0.5, 0.0727], ["N", 0.6667, 0.8333, 0.0727], ["N", 0.5, 0.0, 0.0727], ["N", 0.6667, 0.3333, 0.0727], ["N", 0.8333, 0.6667, 0.0727], ["N", 0.8333, 0.1667, 0.0727], ["Ga", 0.0, 0.5, 0.1167], ["Ga", 0.1667, 0.8333, 0.1167], ["Ga", 0.0, 0.0, 0.1167], ["Ga", 0.1667, 0.3333, 0.1167], ["Ga", 0.3333, 0.6667, 0.1167], ["Ga", 0.3333, 0.1667, 0.1167], ["Ga", 0.5, 0.5, 0.1167], ["Ga", 0.6667, 0.8333, 0.1167], ["Ga", 0.5, 0.0, 0.1167], ["Ga", 0.6667, 0.3333, 0.1167], ["Ga", 0.8333, 0.6667, 0.1167], ["Ga", 0.8333, 0.1667, 0.1167], ["N", 0.1667, 0.6667, 0.131], ["N", 0.3333, 1.0, 0.131], ["N", 0.1667, 0.1667, 0.131], ["N", 0.3333, 0.5, 0.131], ["N", 0.5, 0.8333, 0.131], ["N", 0.5, 0.3333, 0.131], ["N", 0.6667, 0.6667, 0.131], ["N", 0.8333, 1.0, 0.131], ["N", 0.6667, 0.1667, 0.131], ["N", 0.8333, 0.5, 0.131], ["N", 0.0, 0.8333, 0.131], ["N", 1.0, 0.3333, 0.131], ["Ga", 0.1667, 0.6667, 0.175], ["Ga", 0.3333, 1.0, 0.175], ["Ga", 0.1667, 0.1667, 0.175], ["Ga", 0.3333, 0.5, 0.175], ["Ga", 0.5, 0.8333, 0.175], ["Ga", 0.5, 0.3333, 0.175], ["Ga", 0.6667, 0.6667, 0.175], ["Ga", 0.8333, 1.0, 0.175], ["Ga", 0.6667, 0.1667, 0.175], ["Ga", 0.8333, 0.5, 0.175], ["Ga", 0.0, 0.8333, 0.175], ["Ga", 1.0, 0.3333, 0.175], ["N", 0.0, 0.5, 0.1894], ["N", 0.1667, 0.8333, 0.1894], ["N", 0.0, 0.0, 0.1894], ["N", 0.1667, 0.3333, 0.1894], ["N", 0.3333, 0.6667, 0.1894], ["N", 0.3333, 0.1667, 0.1894], ["N", 0.5, 0.5, 0.1894], ["N", 0.6667, 0.8333, 0.1894], ["N", 0.5, 0.0, 0.1894], ["N", 0.6667, 0.3333, 0.1894], ["N", 0.8333, 0.6667, 0.1894], ["N", 0.8333, 0.1667, 0.1894], ["Ga", 0.0, 0.5, 0.2333], ["Ga", 0.1667, 0.8333, 0.2333], ["Ga", 0.0, 0.0, 0.2333], ["Ga", 0.1667, 0.3333, 0.2333], ["Ga", 0.3333, 0.6667, 0.2333], ["Ga", 0.3333, 0.1667, 0.2333], ["Ga", 0.5, 0.5, 0.2333], ["Ga", 0.6667, 0.8333, 0.2333], ["Ga", 0.5, 0.0, 0.2333], ["Ga", 0.6667, 0.3333, 0.2333], ["Ga", 0.8333, 0.6667, 0.2333], ["Ga", 0.8333, 0.1667, 0.2333], ["N", 0.1667, 0.6667, 0.2477], ["N", 0.3333, 1.0, 0.2477], ["N", 0.1667, 0.1667, 0.2477], ["N", 0.3333, 0.5, 0.2477], ["N", 0.5, 0.8333, 0.2477], ["N", 0.5, 0.3333, 0.2477], ["N", 0.6667, 0.6667, 0.2477], ["N", 0.8333, 1.0, 0.2477], ["N", 0.6667, 0.1667, 0.2477], ["N", 0.8333, 0.5, 0.2477], ["N", 0.0, 0.8333, 0.2477], ["N", 1.0, 0.3333, 0.2477], ["H", 0.3333, 1.0, 0.2706], ["H", 0.1667, 0.1667, 0.2706], ["H", 0.3333, 0.5, 0.2706], ["H", 0.5, 0.8333, 0.2706], ["H", 0.6667, 0.6667, 0.2706], ["H", 0.6667, 0.1667, 0.2706], ["H", 0.8333, 0.5, 0.2706], ["H", 0.0, 0.8333, 0.2706], ["H", 1.0, 0.3333, 0.2706], ["O", 0.9872, 0.7975, 0.906], ["Sc", 0.3615, 0.9852, 0.9364], ["Sc", 0.0515, 0.6945, 0.9349], ["O", 0.5155, 0.0009, 0.6708], ["Sc", 0.514, 0.3186, 0.9326], ["O", 0.5461, 0.8038, 0.8547], ["O", 0.7013, 0.8602, 0.9565], ["Hf", 0.146, 0.8855, 0.874], ["O", 0.3208, 0.6791, 0.6734], ["O", 0.3464, 0.1387, 0.7815], ["O", 0.0127, 0.3158, 0.9119], ["O", 0.7313, 0.7159, 0.7375], ["Hf", 0.9257, 0.8125, 0.8178], ["O", 0.8691, 0.7023, 0.9576], ["Sc", 0.1038, 0.1969, 0.9225], ["O", 0.2687, 0.1513, 0.7303], ["O", 0.7249, 0.751, 0.8285], ["Sc", 0.2792, 0.4537, 0.869], ["O", 0.5318, 0.4156, 0.7738], ["O", 0.9989, 0.542, 0.6716], ["O", 0.357, 0.4093, 0.7301], ["O", 0.9854, 0.7111, 0.8503], ["Sc", 0.5655, 0.0922, 0.878], ["Sc", 0.9075, 0.2425, 0.872], ["O", 0.3552, 0.5025, 0.7865], ["O", 0.4556, 0.487, 0.8488], ["Sc", 0.4971, 0.8417, 0.6965], ["Hf", 0.9848, 0.4388, 0.7504], ["O", 0.6704, 0.317, 0.6694], ["O", 0.9538, 0.6067, 0.7271], ["O", 0.3576, 0.9366, 0.8564], ["Hf", 0.748, 0.8941, 0.864], ["O", 0.7997, 0.3329, 0.7237], ["O", 0.079, 0.5511, 0.7878], ["O", 0.3014, 0.6293, 0.8373], ["O", 0.6783, 0.9994, 0.7208], ["Sc", 0.5896, 0.9503, 0.7632], ["O", 0.9346, 0.9848, 0.8416], ["O", 0.7852, 0.064, 0.7839], ["O", 0.9665, 0.0116, 0.726], ["O", 0.8003, 0.6432, 0.6714], ["Hf", 0.6853, 0.0173, 0.9346], ["O", 0.3252, 0.5976, 0.8999], ["O", 0.6164, 0.431, 0.8947], ["O", 0.3514, 0.2122, 0.8374], ["O", 0.5118, 0.1721, 0.7261], ["O", 0.5577, 0.0943, 0.7846], ["Hf", 0.3321, 0.0038, 0.7484], ["Hf", 0.871, 0.3609, 0.934], ["O", 0.1715, 0.3571, 0.6721], ["Hf", 0.9648, 0.0964, 0.7665], ["O", 0.7415, 0.7437, 0.8931], ["O", 0.806, 0.366, 0.7827], ["Hf", 0.3176, 0.3058, 0.7706], ["Sc", 0.6454, 0.6465, 0.6959], ["O", 0.7385, 0.1974, 0.9049], ["O", 0.0097, 0.5181, 0.9606], ["O", 0.1526, 0.9546, 0.8287], ["Sc", 0.142, 0.7078, 0.7015], ["Sc", 0.4332, 0.2972, 0.7026], ["O", 0.3632, 0.1567, 0.9579], ["Hf", 0.8148, 0.4871, 0.6934], ["Hf", 0.289, 0.5032, 0.6998], ["O", 0.8952, 0.6622, 0.7883], ["Sc", 0.9266, 0.7672, 0.7492], ["O", 0.4852, 0.6689, 0.7176], ["Hf", 0.3379, 0.5051, 0.9388], ["Hf", 0.8577, 0.8462, 0.9312], ["O", 0.5743, 0.197, 0.8387], ["Sc", 0.6633, 0.1583, 0.6965], ["Sc", 0.8397, 0.0058, 0.6929], ["O", 0.1015, 0.2804, 0.8572], ["O", 0.3129, 0.1605, 0.6715], ["Sc", 0.738, 0.1882, 0.8128], ["O", 0.4715, 0.4879, 0.6734], ["O", 0.0255, 0.2867, 0.7498], ["O", 0.2288, 0.8092, 0.9048], ["O", 0.8275, 0.1809, 0.9603], ["O", 0.1669, 0.5533, 0.7249], ["O", 0.0102, 0.0211, 0.9537], ["Sc", 0.3725, 0.7711, 0.8772], ["O", 0.1897, 0.8504, 0.9611], ["O", 0.1451, 0.0617, 0.8845], ["Sc", 0.2816, 0.6685, 0.7941], ["O", 0.4561, 0.1455, 0.9047], ["O", 0.2955, 0.3463, 0.9063], ["O", 0.5155, 0.7615, 0.7828], ["O", 0.8223, 0.1563, 0.6717], ["O", 0.6879, 0.3448, 0.956], ["O", 0.8383, 0.0083, 0.9053], ["Sc", 0.5274, 0.6031, 0.7569], ["Sc", 0.1392, 0.0146, 0.6966], ["O", 0.4034, 0.8786, 0.7313], ["O", 0.6697, 0.8279, 0.6727], ["O", 0.735, 0.4977, 0.8408], ["O", 0.159, 0.8536, 0.6722], ["O", 0.9106, 0.5217, 0.9065], ["O", 0.141, 0.8726, 0.7299], ["O", 0.3424, 0.6599, 0.9607], ["O", 0.1795, 0.336, 0.959], ["O", 0.4938, 0.4825, 0.9565], ["O", 0.9894, 0.998, 0.6685], ["Hf", 0.5436, 0.3666, 0.854], ["O", 0.7384, 0.0761, 0.8518], ["Sc", 0.8147, 0.6037, 0.8825], ["Sc", 0.6397, 0.3301, 0.7554], ["Sc", 0.9077, 0.5169, 0.8164], ["O", 0.3069, 0.8732, 0.7884], ["O", 0.5249, 0.9266, 0.9046], ["O", 0.8888, 0.3491, 0.8388], ["Sc", 0.5109, 0.6585, 0.8243], ["Hf", 0.381, 0.0477, 0.8172], ["O", 0.9668, 0.919, 0.7798], ["Hf", 0.1424, 0.136, 0.8408], ["O", 0.1341, 0.1945, 0.7952], ["O", 0.5244, 0.0034, 0.9607], ["O", 0.6369, 0.4566, 0.7167]]}, "structure_after_r2scan": {"lattice_angstrom": [[9.567, 5.524, 0.0], [-9.567, 5.524, 0.0], [0.0, 0.0, 44.521]], "sites_fractional": [["Ga", 0.9977, 0.5032, 0.6313], ["Ga", 0.1614, 0.8347, 0.6316], ["Ga", 0.9939, 0.9982, 0.628], ["Ga", 0.1604, 0.3309, 0.6314], ["Ga", 0.326, 0.6651, 0.63], ["Ga", 0.3259, 0.163, 0.6304], ["Ga", 0.4894, 0.4942, 0.631], ["Ga", 0.6623, 0.8309, 0.6299], ["Ga", 0.4962, 0.9989, 0.6294], ["Ga", 0.6614, 0.3287, 0.6282], ["Ga", 0.8274, 0.6643, 0.63], ["Ga", 0.8286, 0.1662, 0.6307], ["N", 0.1627, 0.6689, 0.6161], ["N", 0.3291, 0.9985, 0.616], ["N", 0.1616, 0.1664, 0.6155], ["N", 0.3271, 0.4989, 0.616], ["N", 0.4954, 0.83, 0.6161], ["N", 0.494, 0.3307, 0.6162], ["N", 0.6589, 0.6622, 0.6164], ["N", 0.8264, 0.9986, 0.6154], ["N", 0.6631, 0.164, 0.6149], ["N", 0.8289, 0.4985, 0.6157], ["N", 0.9937, 0.8299, 0.6157], ["N", 0.9951, 0.3343, 0.6169], ["Ga", 0.1661, 0.6672, 0.5723], ["Ga", 0.3326, 0.9997, 0.5722], ["Ga", 0.1665, 0.1674, 0.5719], ["Ga", 0.3325, 0.4999, 0.5722], ["Ga", 0.4994, 0.8328, 0.5721], ["Ga", 0.499, 0.3331, 0.5721], ["Ga", 0.6656, 0.6659, 0.5723], ["Ga", 0.8322, 0.0001, 0.5718], ["Ga", 0.6666, 0.1661, 0.5716], ["Ga", 0.8334, 0.5001, 0.572], ["Ga", 0.9995, 0.8325, 0.5719], ["Ga", 0.9995, 0.3337, 0.5727], ["N", 0.0, 0.5, 0.5575], ["N", 0.1667, 0.8333, 0.5575], ["N", 0.0, 0.0, 0.5575], ["N", 0.1667, 0.3333, 0.5575], ["N", 0.3333, 0.6667, 0.5575], ["N", 0.3333, 0.1667, 0.5575], ["N", 0.5, 0.5, 0.5575], ["N", 0.6667, 0.8333, 0.5575], ["N", 0.5, 0.0, 0.5575], ["N", 0.6667, 0.3333, 0.5575], ["N", 0.8333, 0.6667, 0.5575], ["N", 0.8333, 0.1667, 0.5575], ["Ga", 0.0, 0.5, 0.5135], ["Ga", 0.1667, 0.8333, 0.5135], ["Ga", 0.0, 0.0, 0.5135], ["Ga", 0.1667, 0.3333, 0.5135], ["Ga", 0.3333, 0.6667, 0.5135], ["Ga", 0.3333, 0.1667, 0.5135], ["Ga", 0.5, 0.5, 0.5135], ["Ga", 0.6667, 0.8333, 0.5135], ["Ga", 0.5, 0.0, 0.5135], ["Ga", 0.6667, 0.3333, 0.5135], ["Ga", 0.8333, 0.6667, 0.5135], ["Ga", 0.8333, 0.1667, 0.5135], ["N", 0.1667, 0.6667, 0.4992], ["N", 0.3333, 1.0, 0.4992], ["N", 0.1667, 0.1667, 0.4992], ["N", 0.3333, 0.5, 0.4992], ["N", 0.5, 0.8333, 0.4992], ["N", 0.5, 0.3333, 0.4992], ["N", 0.6667, 0.6667, 0.4992], ["N", 0.8333, 1.0, 0.4992], ["N", 0.6667, 0.1667, 0.4992], ["N", 0.8333, 0.5, 0.4992], ["N", 0.0, 0.8333, 0.4992], ["N", 1.0, 0.3333, 0.4992], ["Ga", 0.1667, 0.6667, 0.4552], ["Ga", 0.3333, 1.0, 0.4552], ["Ga", 0.1667, 0.1667, 0.4552], ["Ga", 0.3333, 0.5, 0.4552], ["Ga", 0.5, 0.8333, 0.4552], ["Ga", 0.5, 0.3333, 0.4552], ["Ga", 0.6667, 0.6667, 0.4552], ["Ga", 0.8333, 1.0, 0.4552], ["Ga", 0.6667, 0.1667, 0.4552], ["Ga", 0.8333, 0.5, 0.4552], ["Ga", 0.0, 0.8333, 0.4552], ["Ga", 1.0, 0.3333, 0.4552], ["N", 0.0, 0.5, 0.4408], ["N", 0.1667, 0.8333, 0.4408], ["N", 0.0, 0.0, 0.4408], ["N", 0.1667, 0.3333, 0.4408], ["N", 0.3333, 0.6667, 0.4408], ["N", 0.3333, 0.1667, 0.4408], ["N", 0.5, 0.5, 0.4408], ["N", 0.6667, 0.8333, 0.4408], ["N", 0.5, 0.0, 0.4408], ["N", 0.6667, 0.3333, 0.4408], ["N", 0.8333, 0.6667, 0.4408], ["N", 0.8333, 0.1667, 0.4408], ["Ga", 0.0, 0.5, 0.3969], ["Ga", 0.1667, 0.8333, 0.3969], ["Ga", 0.0, 0.0, 0.3969], ["Ga", 0.1667, 0.3333, 0.3969], ["Ga", 0.3333, 0.6667, 0.3969], ["Ga", 0.3333, 0.1667, 0.3969], ["Ga", 0.5, 0.5, 0.3969], ["Ga", 0.6667, 0.8333, 0.3969], ["Ga", 0.5, 0.0, 0.3969], ["Ga", 0.6667, 0.3333, 0.3969], ["Ga", 0.8333, 0.6667, 0.3969], ["Ga", 0.8333, 0.1667, 0.3969], ["N", 0.1667, 0.6667, 0.3825], ["N", 0.3333, 1.0, 0.3825], ["N", 0.1667, 0.1667, 0.3825], ["N", 0.3333, 0.5, 0.3825], ["N", 0.5, 0.8333, 0.3825], ["N", 0.5, 0.3333, 0.3825], ["N", 0.6667, 0.6667, 0.3825], ["N", 0.8333, 1.0, 0.3825], ["N", 0.6667, 0.1667, 0.3825], ["N", 0.8333, 0.5, 0.3825], ["N", 0.0, 0.8333, 0.3825], ["N", 1.0, 0.3333, 0.3825], ["H", 0.3333, 1.0, 0.3596], ["H", 0.1667, 0.1667, 0.3596], ["H", 0.3333, 0.5, 0.3596], ["H", 0.5, 0.8333, 0.3596], ["H", 0.6667, 0.6667, 0.3596], ["H", 0.6667, 0.1667, 0.3596], ["H", 0.8333, 0.5, 0.3596], ["H", 0.0, 0.8333, 0.3596], ["H", 1.0, 0.3333, 0.3596], ["Ga", 0.0075, 0.5046, 0.0019], ["Ga", 0.1732, 0.8371, 0.0017], ["Ga", 0.0077, 0.0047, 0.9969], ["Ga", 0.1709, 0.3332, 0.0007], ["Ga", 0.3381, 0.669, 0.001], ["Ga", 0.3398, 0.1651, 0.9987], ["Ga", 0.504, 0.4984, 0.9991], ["Ga", 0.6723, 0.8351, 0.9992], ["Ga", 0.5071, 0.0023, 0.0021], ["Ga", 0.6731, 0.3354, 0.9984], ["Ga", 0.8409, 0.6703, 0.9991], ["Ga", 0.8375, 0.1692, 0.0017], ["N", 0.1725, 0.6699, 0.0156], ["N", 0.3404, 0.0021, 0.0154], ["N", 0.1726, 0.1662, 0.0133], ["N", 0.3384, 0.4994, 0.0147], ["N", 0.5076, 0.8347, 0.0147], ["N", 0.5058, 0.3338, 0.0135], ["N", 0.6708, 0.6673, 0.0128], ["N", 0.8401, 0.0019, 0.0136], ["N", 0.672, 0.1713, 0.0152], ["N", 0.8372, 0.5028, 0.0141], ["N", 0.005, 0.8389, 0.014], ["N", 0.0054, 0.3354, 0.0147], ["Ga", 0.1676, 0.6673, 0.0589], ["Ga", 0.3342, 0.0007, 0.0587], ["Ga", 0.1672, 0.1658, 0.0576], ["Ga", 0.3342, 0.4997, 0.0582], ["Ga", 0.5012, 0.8334, 0.0584], ["Ga", 0.5008, 0.3332, 0.0576], ["Ga", 0.667, 0.6666, 0.0575], ["Ga", 0.8347, 0.9999, 0.0578], ["Ga", 0.6672, 0.168, 0.0586], ["Ga", 0.833, 0.5003, 0.058], ["Ga", 0.0003, 0.8346, 0.0578], ["Ga", 0.0009, 0.3337, 0.0586], ["N", 0.0, 0.5, 0.0727], ["N", 0.1667, 0.8333, 0.0727], ["N", 0.0, 0.0, 0.0727], ["N", 0.1667, 0.3333, 0.0727], ["N", 0.3333, 0.6667, 0.0727], ["N", 0.3333, 0.1667, 0.0727], ["N", 0.5, 0.5, 0.0727], ["N", 0.6667, 0.8333, 0.0727], ["N", 0.5, 0.0, 0.0727], ["N", 0.6667, 0.3333, 0.0727], ["N", 0.8333, 0.6667, 0.0727], ["N", 0.8333, 0.1667, 0.0727], ["Ga", 0.0, 0.5, 0.1167], ["Ga", 0.1667, 0.8333, 0.1167], ["Ga", 0.0, 0.0, 0.1167], ["Ga", 0.1667, 0.3333, 0.1167], ["Ga", 0.3333, 0.6667, 0.1167], ["Ga", 0.3333, 0.1667, 0.1167], ["Ga", 0.5, 0.5, 0.1167], ["Ga", 0.6667, 0.8333, 0.1167], ["Ga", 0.5, 0.0, 0.1167], ["Ga", 0.6667, 0.3333, 0.1167], ["Ga", 0.8333, 0.6667, 0.1167], ["Ga", 0.8333, 0.1667, 0.1167], ["N", 0.1667, 0.6667, 0.131], ["N", 0.3333, 1.0, 0.131], ["N", 0.1667, 0.1667, 0.131], ["N", 0.3333, 0.5, 0.131], ["N", 0.5, 0.8333, 0.131], ["N", 0.5, 0.3333, 0.131], ["N", 0.6667, 0.6667, 0.131], ["N", 0.8333, 1.0, 0.131], ["N", 0.6667, 0.1667, 0.131], ["N", 0.8333, 0.5, 0.131], ["N", 0.0, 0.8333, 0.131], ["N", 1.0, 0.3333, 0.131], ["Ga", 0.1667, 0.6667, 0.175], ["Ga", 0.3333, 1.0, 0.175], ["Ga", 0.1667, 0.1667, 0.175], ["Ga", 0.3333, 0.5, 0.175], ["Ga", 0.5, 0.8333, 0.175], ["Ga", 0.5, 0.3333, 0.175], ["Ga", 0.6667, 0.6667, 0.175], ["Ga", 0.8333, 1.0, 0.175], ["Ga", 0.6667, 0.1667, 0.175], ["Ga", 0.8333, 0.5, 0.175], ["Ga", 0.0, 0.8333, 0.175], ["Ga", 1.0, 0.3333, 0.175], ["N", 0.0, 0.5, 0.1894], ["N", 0.1667, 0.8333, 0.1894], ["N", 0.0, 0.0, 0.1894], ["N", 0.1667, 0.3333, 0.1894], ["N", 0.3333, 0.6667, 0.1894], ["N", 0.3333, 0.1667, 0.1894], ["N", 0.5, 0.5, 0.1894], ["N", 0.6667, 0.8333, 0.1894], ["N", 0.5, 0.0, 0.1894], ["N", 0.6667, 0.3333, 0.1894], ["N", 0.8333, 0.6667, 0.1894], ["N", 0.8333, 0.1667, 0.1894], ["Ga", 0.0, 0.5, 0.2333], ["Ga", 0.1667, 0.8333, 0.2333], ["Ga", 0.0, 0.0, 0.2333], ["Ga", 0.1667, 0.3333, 0.2333], ["Ga", 0.3333, 0.6667, 0.2333], ["Ga", 0.3333, 0.1667, 0.2333], ["Ga", 0.5, 0.5, 0.2333], ["Ga", 0.6667, 0.8333, 0.2333], ["Ga", 0.5, 0.0, 0.2333], ["Ga", 0.6667, 0.3333, 0.2333], ["Ga", 0.8333, 0.6667, 0.2333], ["Ga", 0.8333, 0.1667, 0.2333], ["N", 0.1667, 0.6667, 0.2477], ["N", 0.3333, 1.0, 0.2477], ["N", 0.1667, 0.1667, 0.2477], ["N", 0.3333, 0.5, 0.2477], ["N", 0.5, 0.8333, 0.2477], ["N", 0.5, 0.3333, 0.2477], ["N", 0.6667, 0.6667, 0.2477], ["N", 0.8333, 1.0, 0.2477], ["N", 0.6667, 0.1667, 0.2477], ["N", 0.8333, 0.5, 0.2477], ["N", 0.0, 0.8333, 0.2477], ["N", 1.0, 0.3333, 0.2477], ["H", 0.3333, 1.0, 0.2706], ["H", 0.1667, 0.1667, 0.2706], ["H", 0.3333, 0.5, 0.2706], ["H", 0.5, 0.8333, 0.2706], ["H", 0.6667, 0.6667, 0.2706], ["H", 0.6667, 0.1667, 0.2706], ["H", 0.8333, 0.5, 0.2706], ["H", 0.0, 0.8333, 0.2706], ["H", 1.0, 0.3333, 0.2706], ["O", 0.9841, 0.7913, 0.9058], ["Sc", 0.3596, 0.9784, 0.936], ["Sc", 0.0488, 0.6884, 0.9346], ["O", 0.5107, 0.9959, 0.6703], ["Sc", 0.5088, 0.3123, 0.9325], ["O", 0.544, 0.7976, 0.8548], ["O", 0.7007, 0.8569, 0.9567], ["Hf", 0.1424, 0.8766, 0.8735], ["O", 0.3165, 0.6698, 0.6725], ["O", 0.3225, 0.1159, 0.7812], ["O", 0.009, 0.3108, 0.9122], ["O", 0.7235, 0.7095, 0.7373], ["Hf", 0.9222, 0.8058, 0.8179], ["O", 0.8681, 0.6998, 0.9579], ["Sc", 0.1016, 0.1928, 0.9225], ["O", 0.2627, 0.1493, 0.7299], ["O", 0.7227, 0.7414, 0.8301], ["Sc", 0.2768, 0.4473, 0.8685], ["O", 0.5174, 0.3957, 0.7736], ["O", 0.9929, 0.5364, 0.6721], ["O", 0.351, 0.4045, 0.7299], ["O", 0.9795, 0.7015, 0.8504], ["Sc", 0.5618, 0.083, 0.8776], ["Sc", 0.9046, 0.2341, 0.8724], ["O", 0.3446, 0.4928, 0.7855], ["O", 0.4529, 0.4791, 0.8486], ["Sc", 0.4857, 0.8331, 0.6957], ["Hf", 0.9785, 0.434, 0.7508], ["O", 0.6648, 0.3143, 0.6699], ["O", 0.9497, 0.6017, 0.728], ["O", 0.3536, 0.9281, 0.8554], ["Hf", 0.7459, 0.8879, 0.8644], ["O", 0.7911, 0.3261, 0.7244], ["O", 0.076, 0.5467, 0.7881], ["O", 0.2997, 0.6184, 0.8374], ["O", 0.6561, 0.9882, 0.7221], ["Sc", 0.5777, 0.9438, 0.7655], ["O", 0.9315, 0.9776, 0.8421], ["O", 0.7709, 0.0521, 0.7851], ["O", 0.9569, 0.0115, 0.7266], ["O", 0.796, 0.6388, 0.6717], ["Hf", 0.6827, 0.0123, 0.9345], ["O", 0.3229, 0.5906, 0.8997], ["O", 0.6112, 0.4249, 0.8948], ["O", 0.3476, 0.204, 0.8365], ["O", 0.5009, 0.1608, 0.7255], ["O", 0.5609, 0.108, 0.7832], ["Hf", 0.3202, 0.9961, 0.7463], ["Hf", 0.8662, 0.3555, 0.9338], ["O", 0.1657, 0.3486, 0.672], ["Hf", 0.9523, 0.0876, 0.7673], ["O", 0.7373, 0.7381, 0.8939], ["O", 0.8034, 0.3632, 0.7835], ["Hf", 0.3058, 0.2915, 0.7696], ["Sc", 0.6392, 0.6409, 0.6955], ["O", 0.734, 0.1906, 0.9049], ["O", 0.0055, 0.5122, 0.9606], ["O", 0.1478, 0.9438, 0.8281], ["Sc", 0.1461, 0.7138, 0.7037], ["Sc", 0.4307, 0.2962, 0.7022], ["O", 0.3611, 0.1502, 0.958], ["Hf", 0.812, 0.4842, 0.6941], ["Hf", 0.2811, 0.4969, 0.6994], ["O", 0.8906, 0.6554, 0.7887], ["Sc", 0.917, 0.7586, 0.7495], ["O", 0.4774, 0.6625, 0.7174], ["Hf", 0.3362, 0.4998, 0.9385], ["Hf", 0.8573, 0.8422, 0.9313], ["O", 0.5699, 0.1877, 0.8385], ["Sc", 0.6537, 0.1529, 0.6964], ["Sc", 0.8286, 0.9998, 0.6937], ["O", 0.0992, 0.2699, 0.8583], ["O", 0.3071, 0.1565, 0.6715], ["Sc", 0.7362, 0.1872, 0.8132], ["O", 0.467, 0.4819, 0.6731], ["O", 0.0147, 0.2792, 0.7515], ["O", 0.225, 0.8009, 0.9044], ["O", 0.8243, 0.1757, 0.9603], ["O", 0.159, 0.5435, 0.725], ["O", 0.0096, 0.0179, 0.9539], ["Sc", 0.3682, 0.7628, 0.8767], ["O", 0.1882, 0.8437, 0.9609], ["O", 0.1445, 0.0528, 0.8839], ["Sc", 0.2803, 0.648, 0.7932], ["O", 0.4534, 0.1386, 0.9044], ["O", 0.2946, 0.3395, 0.9066], ["O", 0.5137, 0.7505, 0.7827], ["O", 0.8139, 0.1502, 0.6723], ["O", 0.6839, 0.3395, 0.9561], ["O", 0.8377, 0.0044, 0.9053], ["Sc", 0.5186, 0.59, 0.7558], ["Sc", 0.1307, 0.0129, 0.696], ["O", 0.3556, 0.8514, 0.7248], ["O", 0.6625, 0.8227, 0.6728], ["O", 0.7293, 0.4863, 0.841], ["O", 0.1515, 0.8505, 0.6727], ["O", 0.9055, 0.5158, 0.9066], ["O", 0.1242, 0.8709, 0.7302], ["O", 0.3422, 0.654, 0.9608], ["O", 0.1781, 0.332, 0.959], ["O", 0.4911, 0.4768, 0.9568], ["O", 0.9785, 0.994, 0.6689], ["Hf", 0.5386, 0.3571, 0.8542], ["O", 0.7343, 0.0697, 0.8521], ["Sc", 0.8079, 0.5962, 0.8824], ["Sc", 0.6323, 0.314, 0.7564], ["Sc", 0.9071, 0.5128, 0.817], ["O", 0.3319, 0.8731, 0.7857], ["O", 0.52, 0.9193, 0.9048], ["O", 0.8881, 0.3435, 0.8393], ["Sc", 0.5123, 0.6534, 0.8246], ["Hf", 0.379, 0.0407, 0.8161], ["O", 0.9547, 0.9106, 0.78], ["Hf", 0.1391, 0.1275, 0.8405], ["O", 0.1245, 0.1851, 0.7953], ["O", 0.5229, 0.9994, 0.9607], ["O", 0.6302, 0.4523, 0.7171]]}, "definitions": "The barrier for holes is the channel's valence edge less the insulator's, and that for electrons is the insulator's conduction edge less the channel's. By our own rule, the glass's valence edge passes over one filled level for every 20 anions, which in oxides usually puts it 0.2 to 0.7 eV under the highest, and with nitrogen can put it further. Its conduction edge passes over up to as many empty levels that are spread over fewer than ten atoms.", "notes_on_the_results": {"known_limit": "Against 12 measured cases on GaN and SiC, ten of this method's conduction edges were within about 0.8 eV, as often high as low. MgO's was about 3 eV too low, and that of an oxide of Al and Ti 1.5 eV too high. So a change in the barrier for electrons between insulators was no better than predicting none. "}, "run_times": ["r²SCAN and HSE06 on the channel's crystal (4 atoms): 11 s on 16 vCPUs (Intel Xeon).", "melt, quench and vibrations of the glass with PET-MAD, 6 runs (108 atoms): 1,511 to 1,806 s each on 4 vCPUs (AMD EPYC).", "r²SCAN relaxation of the glass in the DFT code, 6 runs (108 atoms): 99 to 429 s each on 16 vCPUs (AMD EPYC).", "levels of the glass in the DFT code, once with HSE06 and twice with dielectric-dependent PBE0, 6 runs (108 atoms): 391 to 631 s each on 16 vCPUs (AMD EPYC).", "melt and quench of the insulator on the channel with PET-MAD, 10 runs (285 atoms): 765 to 2,555 s each on 16 vCPUs (AMD EPYC, Intel Xeon).", "r²SCAN relaxation of the stack in the DFT code, 10 runs (375 atoms): 381 to 980 s each on 16 vCPUs (AMD EPYC, Intel Xeon)."]}